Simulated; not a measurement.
{"formula": "K2GeF6", "space_group": "P-3m1", "property": "band gap", "method": {"name": "HSE06, without phonons or spin–orbit coupling, but for the values that name the coupling", "program": "dft"}, "notes": ["HSE06's band edges were sought on its k-mesh, at points where the ground state's bands lie at or near their edges, and where its own levels pointed to a narrower gap. So a place that symmetry doesn't fix is usually taken from those bands, and is only rough.", "Coordinates of k are in the reciprocal axes of the conventional cell."], "structure": {"cell": {"a": 5.61, "c": 4.614}, "sites": [["K", "2d", "1/3", "2/3", 0.2991], ["Ge", "1a", 0, 0, 0], ["F", "6i", 0.1539, 0.8461, 0.7805]], "relaxed_in": "r²SCAN", "starting_structure": "a measured one from the Crystallography Open Database"}, "values": {"band_gap_eV": 8.74, "gap_type": "indirect, but nearly direct", "valence_top_at": "near k = (0, 0.14, 0.3)", "conduction_bottom_at": "Γ", "least_direct_gap_eV": 8.76, "least_direct_gap_at": "Γ", "band_gap_with_spin_orbit_eV": 8.74}, "ground_state": {"method": "r²SCAN", "program": "dft", "energy_above_hull_meV_per_atom": 0, "band_gap_eV": 7.27, "magnetic_order": "none"}, "notes_on_the_results": {"notes": ["Spin–orbit coupling doesn't change the gap in r²SCAN on this structure, and so is taken not to change HSE06's."], "on_the_method": {"known_error": "In our tests on 19 halides to which it gave over 6 eV, HSE06 was 2 eV narrower than the measured gap on average."}}, "run_times": {"this_property": ["HSE06 single point with band energies (9 atoms, 48 k-points, bands at 2 k-points): 10 s on 16 vCPUs (AMD EPYC).", "r²SCAN+SOC single point with band energies (9 atoms, 80 k-points, with a search for the band edges over many further k-points): 5 s on 16 vCPUs (AMD EPYC).", "Together these used 4.0 vCPU-minutes.", "Of these, the runs added for a study of the band edges with spin–orbit coupling (methods run: r²SCAN+SOC) used 80 vCPU-seconds.", "A calculation may also rest on runs that weren't added for it."]}}